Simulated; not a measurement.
{"formula": "ScTeS", "space_group": "Cmcm", "property": "electric field gradients and quadrupole couplings", "method": {"name": "r²SCAN+rVV10", "program": "dft", "known_error": "In our tests on 74 crystals, 83 quadrupole couplings of various elements lay typically 10% from the measured ones, and within 25% four times in five, though small ones can be far off."}, "notes": ["The gradients are for atoms at rest. Vzz is the tensor's principal value of largest size. A coupling is the size of eQVzz/h, for the isotope's tabulated quadrupole moment Q (Stone, IAEA, INDC(NDS)-0833, 2021).", "Spin–orbit coupling is left out, which can move the gradients at and beside Te. In our tests it moved some heavy elements' by next to nothing, and Bi's in Bi₂Se₃ by over half."], "caution": "Some of these results are doubtful; see the notes after them.", "values": {"sites": {"Sc": {"Vzz_1e21_V_per_m2": -0.76, "asymmetry": 0.2, "Vzz_axis": "along a", "isotope": "45Sc", "quadrupole_coupling_size_MHz": 4.05, "highest_NQR_line_MHz": 0.863}, "Te": {"Vzz_1e21_V_per_m2": 63.1, "asymmetry": 0.38}, "S": {"Vzz_1e21_V_per_m2": 1.43, "asymmetry": 0.49, "isotope": "33S", "quadrupole_coupling_size_MHz": 2.39, "highest_NQR_line_MHz": 1.24}}}, "structure": {"cell": {"a": 3.973, "b": 14.435, "c": 5.215}, "sites": [["Sc", "4c", 0, 0.1925, 0.25], ["Te", "4c", 0, 0.5398, 0.25], ["S", "4c", 0, 0.8059, 0.25]], "relaxed_in": "r²SCAN+rVV10", "starting_structure": "a calculated one from the Alexandria database"}, "ground_state": {"method": "r²SCAN+rVV10", "program": "dft", "energy_above_hull_meV_per_atom": 92, "magnetic_order": "none"}, "notes_on_the_results": {"notes": ["At Sc, a coarser mesh of k-points changes the gradient by 6%.", "At Te and S, a coarser mesh of k-points may change the gradient by up to a quarter, or by 0.04 × 10²¹ V/m² where it is small."]}, "run_times": {"this_property": ["r²SCAN+rVV10 single point with electric field gradients, 2 runs (6 atoms): 8 s (1,296 k-points) and 11 s (2,646 k-points) on 16 vCPUs (AMD EPYC)."]}}